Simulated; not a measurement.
{"formula": "Cs2Tl2TeSe2", "space_group": "C2/m", "property": "refractive index and optical absorption", "method": {"name": "r²SCAN+rVV10 by independent particles, moved to HSE06's gap, without excitons, local fields, phonons or spin–orbit coupling", "program": "dft", "known_error": "In our tests on 54 crystals with direct gaps over 1.2 eV, it missed the refractive index measured below the gap by 3% on average, while Abbe numbers were about a quarter too high, and absorption near the edge was often only half the measured."}, "notes": ["If p, d or f levels of Tl and Te form a band edge, spin–orbit coupling mixes them, which can brighten a weak or forbidden transition, though not one that parity forbids, and can shrink the spread between polarisations.", "Coordinates of k are in the reciprocal axes of the conventional cell."], "caution": "Some of these results are doubtful; see the notes after them.", "structure": {"cell": {"a": 15.301, "b": 4.471, "c": 9.968, "beta": 122.5}, "sites": [["Cs", "4i", 0.453, 0, 0.2636], ["Tl", "4i", 0.197, 0, 0.3097], ["Te", "2a", 0, 0, 0], ["Se", "4i", 0.1601, 0, 0.5703]], "relaxed_in": "r²SCAN+rVV10", "starting_structure": "a calculated one from the Alexandria database"}, "values": {"refractive_index_at_long_wavelengths": 2.93, "electronic_permittivity": 9.26, "refractive_index_at_589_nm": 3.28, "refractive_index_at_589_nm_by_polarisation": {"along a": 2.61, "along b": 2.83, "perpendicular to the ab plane": 4.3}, "birefringence_at_long_wavelengths": 1.788, "birefringence_at_589_nm": 1.685, "abbe_number": null, "onset_of_direct_absorption_at_1_per_μm_eV": 1.17, "onset_above_band_gap_eV": 0.48, "onset_of_direct_absorption_at_10_per_μm_eV": 1.37, "direct_absorption_at_589_nm_per_μm": 27, "efficiency_of_an_ideal_solar_cell_0.5_μm_thick_by_direct_absorption_percent": 16.3}, "ground_state": {"method": "r²SCAN+rVV10", "program": "dft", "energy_above_hull_meV_per_atom": 65, "magnetic_order": "none"}, "notes_on_the_results": {"notes": ["Every transition is moved up by 0.43 eV, which makes the least direct gap 0.95 eV, as in HSE06. The band gap in HSE06 is 0.69 eV, and without phonons nothing is absorbed between the two.", "The transition across r²SCAN+rVV10's least direct gap, at a point near k = (0.24, 0, 0.04), is weak: its Kane energy 2|p|²/m is 0.04 eV, as a mean over polarisations. The first transition at that point whose mean Kane energy is 1 eV or more lies 0.37 eV higher.", "Some polarisation reaches 1 per μm at 1.16 eV, and at 2.15 eV all of them do, a spread of 0.99 eV. The first polarisation lies at 56° from a and the last along b, 90° apart.", "Up to 8 eV, the mean ε₂, smoothed by 0.1 eV, has peaks of 14 at 2.2 eV, 3.0 at 2.9 eV and 6.4 at 5.4 eV.", "Light of 589 nm lies above the direct gap, so the index there is the real part of a complex one, which we haven't tested and which can change fast with the wavelength. The mean index doesn't rise from 656 nm to 486, where it is 3.19 and 1.93, so it has no Abbe number.", "The mean indices, the absorption, its onsets and the efficiency are from n and k averaged over the three principal polarisations, whose permittivities are the eigenvalues of the complex tensor. The electronic permittivity is the mean of those eigenvalues in the static limit, and so needn't be the mean index squared. At 589 nm the three polarisations have indices of 2.46, 2.83 and 4.53, and coefficients 4πk/λ of 3.2, 0.85 and 76 per μm. The principal polarisations aren't all linear here, so their indices differ from those of linear ones, which give the birefringence. The onsets that are given for single polarisations are for linear ones, which needn't be these. Where the polarisations differ much, a real film or powder can be far from their mean, depending on its grains' size and orientation.", "Sunlight (AM1.5G) offers 60.9 mA/cm² above the band gap of 0.69 eV, of which a film 500 nm thick on a mirror, with no reflection at its front, absorbs 43.5 by direct transitions. With only the radiative loss of a perfect absorber with that gap, a film's efficiency would be 16.3%.", "Spin–orbit coupling, which is left out, narrows the least direct gap by 0.07 eV, and may move the onsets by as much.", "The onsets share the error of HSE06's gap. In our tests on 27 semiconductors to which it gave under 1 eV, HSE06 missed the measured gap by 0.2 eV on average.", "The remaining notes are on the crystal's structure and ground state.", "In r²SCAN+rVV10, a gap as narrow as this crystal's is often half the real one, or less."]}, "run_times": {"this_property": ["HSE06 single point with band energies (7 atoms, 54 k-points, bands at 4 k-points): 29 s on 16 vCPUs (Intel Xeon).", "r²SCAN+rVV10 single point with independent-particle optics (7 atoms, 120 k-points, 95 bands, k·p interpolation between the k-points): 1.9 min on 4 vCPUs (Intel Xeon).", "r²SCAN+rVV10 single point with independent-particle optics (7 atoms, 120 k-points, 1 k-point for the optics, 14 empty bands): 63 s on 4 vCPUs (Intel Xeon).", "Together these used 19 vCPU-minutes."]}}